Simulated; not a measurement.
{"material": "Hf0.5Zr0.5O2 with Mg on 6.25% of the cation sites and Ta on 12.5% of the cation sites, stress-free", "series": ["Hf0.5Zr0.5O2 with n Mg on cation sites and 2n Ta on cation sites, in a cell of 32 formula units, stress-free: the number n changes", "Fluorite oxides with 2 Mg on cation sites and 4 Ta on cation sites, in a cell of 32 formula units, stress-free: the host changes", "Hf0.5Zr0.5O2 with 2 X on cation sites and 4 Ta on cation sites, in a cell of 32 formula units, stress-free: the element X changes"], "method": "Plane-wave PAW DFT in our DFT code, with static nuclei, in a neutral periodic cell of 32 formula units, Hf13Zr13Ta4Mg2O64. Structures were searched with the learned potential PET-MAD, which also proposed the steps, and relaxed on r²SCAN+rVV10's forces at the k-point (¼, ¼, ¼). Values in r²SCAN, PBEsol and LDA are each relaxed again in that functional, on its own lattice, and HSE06's are single points on the r²SCAN+rVV10 structures. Energies, gaps and charges are taken on four k-points that include Γ, after a search for lower electronic states, which also tries spin in the main method, and in the others if the gap is narrow. A gap is between the last filled and the first empty level there, a defect's included. The smooth cutoff is centred at 570 eV, or 510 eV in HSE06. The cell's edges are free and its angles held. The polar phase's long axis is a, its polar and spacer layers alternate along b, and its polar axis is c. Space groups are those of the pure oxides. The starting state was tested for a plateau by relaxing its atoms further, towards 0.001 eV/Å, and then its cell if they moved, and any fall of over 0.5 meV per formula unit was kept. The reversed states and any minimum on a route weren't tested so. The cations are in one fixed quasi-random arrangement. Coordinations are Hoppe's effective ones, with their weighted bond lengths. The dopants' and vacancies' sites aren't searched again in the reversed state, so it can differ in energy. Uniform reversal is a climbing elastic band on which the rows of anions along c are held in step, as is the ions' net shift along a and b. The atoms are otherwise free. A barrier is its top over the starting state. That top wasn't tested for a second unstable direction, so a lower way may lie beside it. The polarisation is half the charge that a reversal moves along c, by Berry phases. Those phases, and the images' and the reversed state's energies, are at (¼, ¼, ¼). The steepest slope is the field along c at which the band's own path would run downhill throughout. Nothing is relaxed in a field, so it only estimates the intrinsic coercive field. Real films switch by nuclei and moving walls, at lower fields. The free path holds no atoms, and its barrier depends on the cell's size. It was searched with PET-MAD, on which its way between the saddles rests. The other methods have only the saddle that is highest in the main one.", "known_errors": ["The checks against measurements give mean differences, for r²SCAN+rVV10 unless another method is named. Our marks were set beforehand. A value's is in brackets, and changes between compositions or stresses have to be within 50% of their size, with 80% going the right way.", "The polarisation by the tetragonal route, against spontaneous ones inferred from Y-doped HfO2 films: 12% off on 3 values (mark 20%). This met our marks.", "That polarisation, against √3 times the remanent one of (111) HfO2 films with Ce, Y or Zr: 2.1 times as large on 5 values (mark 20%); the changes are 46% off; 2 of 2 go the right way. This missed our marks. A remanent value counts only the part of a film that is polar and switches.", "The steepest slope of a uniform reversal's energy against its polarisation, on the route where it's least, against the coercive fields along c of (111) HfO2 films with Ce, Y or Zr: 7.7 times as large on 5 values (mark 50%). This missed our marks. Films switch by nuclei and moving walls.", "Barriers have no measured values. Other dopants weren't checked, nor the effects of vacancies or strain.", "VASP's r²SCAN+rVV10 differs by 4% on 22 barriers (of 74 meV per formula unit on average).", "In undoped crystals, on 24 barriers (of 106 meV per formula unit on average), the differences from the RPA are 5% for r²SCAN+rVV10, 7% for r²SCAN, 5% for PBEsol, 9% for LDA and 12% for HSE06.", "The free path is searched twice, the second time harder, and the lower sound one is kept. ", "Our DFT code warns that the Berry phases' mesh is coarse, but 2×2×4 k-points changed 15 polarisations by 0.3% at most.", "Another quasi-random arrangement of the dopants changed 48 uniform barriers by 11% on average, and 37 meV per formula unit at most."], "starting_state": {"r²SCAN+rVV10": {"a_b_c_A": [5.236, 5.008, 5.044], "volume_per_cation_site_A3": 33.06, "by_element": {"Ta": {"coordination": 6.5, "bond_A": 2.041, "bader_charge_e": 3.03}, "Hf": {"coordination": 6.7, "bond_A": 2.127, "bader_charge_e": 2.73}, "Zr": {"coordination": 6.6, "bond_A": 2.137, "bader_charge_e": 2.69}, "Mg": {"coordination": 6.2, "bond_A": 2.146, "bader_charge_e": 1.78}, "O": {"coordination": 3.3, "bond_A": 2.118, "bader_charge_e": -1.35}}, "mean_anion_shifts_from_fluorite_A": {"tetragonal_along_a": 0.356, "polar_along_c": 0.275, "antipolar_along_c": 0.289}}, "gap_eV": {"r²SCAN+rVV10": 3.95, "HSE06": 5.04}}, "uniform_reversal": {"by the tetragonal structure": {"motion": "The threefold oxygens go back through their fluorite sites, and the same layers end polar.", "barrier_meV_per_formula_unit": {"r²SCAN+rVV10": 55.9, "r²SCAN": 51.1, "PBEsol": 53.9, "LDA": 55.3, "HSE06": 49.4}, "polarisation_uC_per_cm2": {"r²SCAN+rVV10": 52.2, "r²SCAN": 49.6, "PBEsol": 53.0, "LDA": 55.8}, "steepest_slope_as_a_field_there_and_back_MV_per_cm": {"r²SCAN+rVV10": [10.6, 13.1], "r²SCAN": [10.1, 11.7], "PBEsol": [11.0, 12.1], "LDA": [10.6, 14.0]}, "reversed_state's_energy_meV_per_formula_unit": {"r²SCAN+rVV10": -8.4, "r²SCAN": -8.9, "PBEsol": -7.6, "LDA": -7.2}, "r²SCAN+rVV10": {"tetragonal_minimum": "a distorted one, in which only 69% of the Hf and Zr that could have eight bonds keep them", "anions'_mean_travel_against_the_cations_A": 0.55, "effective_charge_of_an_anion_over_that_travel_e": -1.96, "images": {"charge_switched_uC_per_cm2": [0.0, 7.0, 14.5, 22.9, 33.3, 37.6, 42.2, 53.1, 63.2, 76.1, 86.6, 96.0, 104.5], "energy_meV_per_formula_unit": [0.0, 7.9, 23.6, 40.0, 47.1, 44.4, 40.1, 48.6, 55.9, 48.3, 25.4, 1.7, -8.4], "largest_force_left_eV_per_A": 0.05}}, "top": {"r²SCAN+rVV10": {"a_b_c_A": [5.238, 5.04, 5.054], "volume_per_cation_site_A3": 33.36, "by_element": {"Ta": {"coordination": 5.8, "bond_A": 2.003, "bader_charge_e": 3.03}, "Hf": {"coordination": 6.1, "bond_A": 2.112, "bader_charge_e": 2.73}, "Zr": {"coordination": 6.4, "bond_A": 2.136, "bader_charge_e": 2.69}, "Mg": {"coordination": 5.0, "bond_A": 2.078, "bader_charge_e": 1.77}, "O": {"coordination": 3.0, "bond_A": 2.102, "bader_charge_e": -1.35}}, "mean_anion_shifts_from_fluorite_A": {"tetragonal_along_a": 0.331, "polar_along_c": -0.056, "antipolar_along_c": -0.11}}, "gap_eV": {"r²SCAN+rVV10": 4.07, "HSE06": 5.2}}}, "with the layers changing roles": {"motion": "The spacer layers turn polar as the polar ones turn into spacers. Halfway is the Pbcn structure, or the tetragonal one where the antipolar shift vanishes.", "barrier_meV_per_formula_unit": {"r²SCAN+rVV10": 67.8, "r²SCAN": 41.8, "PBEsol": 69.6, "HSE06": 30.4}, "HSE06_along_the_band": {"about": "The r²SCAN+rVV10 top is image 4, where the start is 0. HSE06 was run on each inner image whose r²SCAN+rVV10 energy over the start is positive and exceeds 80% of HSE06's at that top, and its highest counts as its top. Its own path wasn't relaxed.", "energy_by_image_meV_per_formula_unit": {"2": 21.3, "3": 30.4, "4": 24.8, "5": 7.3, "6": -7.0, "7": 3.2, "8": 16.6, "9": 24.6, "10": 19.9}}, "another_way": "In r²SCAN+rVV10 this band keeps an antipolar shift halfway, as the Pbcn structure does. A second band to the same state, begun by the tetragonal structure, has a barrier of 59.0 meV per formula unit. So this route's other values aren't for the lowest way to that state.", "polarisation_uC_per_cm2": {"r²SCAN+rVV10": 52.7, "r²SCAN": 50.2, "PBEsol": 53.2, "LDA": 55.8}, "steepest_slope_as_a_field_there_and_back_MV_per_cm": {"r²SCAN+rVV10": [11.8, 11.1], "r²SCAN": [8.9, 12.9], "PBEsol": [11.8, 11.1]}, "reversed_state's_energy_meV_per_formula_unit": {"r²SCAN+rVV10": 0.8, "r²SCAN": 0.6, "PBEsol": 0.8, "LDA": 0.7}, "no_field": "In LDA the band takes another way, or is too irregular for one.", "antipolar_shift_near_halfway_A": {"r²SCAN+rVV10": 0.39, "r²SCAN": 0.4, "PBEsol": 0.39, "LDA": 0.2}, "r²SCAN+rVV10": {"anions'_mean_travel_against_the_cations_A": 0.551, "effective_charge_of_an_anion_over_that_travel_e": -1.97, "images": {"charge_switched_uC_per_cm2": [0.0, 10.0, 21.7, 33.0, 43.0, 49.3, 53.5, 58.2, 64.0, 73.1, 83.8, 95.0, 105.4], "energy_meV_per_formula_unit": [0.0, 11.5, 39.0, 60.7, 67.9, 63.1, 58.1, 60.6, 62.7, 56.7, 38.3, 12.9, 0.8], "largest_force_left_eV_per_A": 0.03}}, "top": {"r²SCAN+rVV10": {"a_b_c_A": [5.519, 4.977, 5.12], "volume_per_cation_site_A3": 35.16, "by_element": {"Ta": {"coordination": 5.6, "bond_A": 1.985, "bader_charge_e": 3.04}, "Hf": {"coordination": 5.8, "bond_A": 2.082, "bader_charge_e": 2.73}, "Zr": {"coordination": 5.7, "bond_A": 2.093, "bader_charge_e": 2.69}, "Mg": {"coordination": 5.9, "bond_A": 2.102, "bader_charge_e": 1.77}, "O": {"coordination": 2.8, "bond_A": 2.072, "bader_charge_e": -1.35}}, "mean_anion_shifts_from_fluorite_A": {"tetragonal_along_a": 0.495, "polar_along_c": 0.059, "antipolar_along_c": 0.319}}, "gap_eV": {"r²SCAN+rVV10": 4.3, "HSE06": 5.42}}}, "across the cation planes": {"motion": "The threefold oxygens go on through a plane of cations, by the Pbcm structure. That moves charge the opposite way to the other two routes.", "barrier_meV_per_formula_unit": {"r²SCAN+rVV10": 153.0, "r²SCAN": 165.1, "PBEsol": 155.2, "LDA": 152.1, "HSE06": 182.7}, "polarisation_uC_per_cm2": {"r²SCAN+rVV10": 69.5, "r²SCAN": 71.3, "PBEsol": 69.2, "LDA": 68.7}, "steepest_slope_as_a_field_there_and_back_MV_per_cm": {"r²SCAN+rVV10": [15.8, 17.1], "r²SCAN": [16.6, 18.3], "PBEsol": [16.3, 17.7], "LDA": [16.4, 17.3]}, "reversed_state's_energy_meV_per_formula_unit": {"r²SCAN+rVV10": 4.2, "r²SCAN": 3.9, "PBEsol": 3.7, "LDA": 4.0}, "r²SCAN+rVV10": {"anions'_mean_travel_against_the_cations_A": 0.708, "effective_charge_of_an_anion_over_that_travel_e": -2.03, "images": {"charge_switched_uC_per_cm2": [0.0, 8.9, 20.3, 35.1, 52.2, 70.6, 89.1, 105.6, 119.7, 130.6, 139.0], "energy_meV_per_formula_unit": [0.0, 9.6, 40.9, 88.6, 134.1, 152.9, 135.4, 91.3, 42.5, 13.1, 4.2], "largest_force_left_eV_per_A": 0.04}}, "top": {"r²SCAN+rVV10": {"a_b_c_A": [5.256, 4.949, 4.969], "volume_per_cation_site_A3": 32.31, "by_element": {"Ta": {"coordination": 5.8, "bond_A": 2.0, "bader_charge_e": 3.02}, "Hf": {"coordination": 6.3, "bond_A": 2.119, "bader_charge_e": 2.72}, "Zr": {"coordination": 6.2, "bond_A": 2.126, "bader_charge_e": 2.67}, "Mg": {"coordination": 5.8, "bond_A": 2.126, "bader_charge_e": 1.77}, "O": {"coordination": 3.0, "bond_A": 2.092, "bader_charge_e": -1.34}}, "mean_anion_shifts_from_fluorite_A": {"tetragonal_along_a": 0.36, "polar_along_c": 0.632, "antipolar_along_c": 0.635}}, "gap_eV": {"r²SCAN+rVV10": 3.57, "HSE06": 4.61}}}}, "easiest_uniform_route": {"r²SCAN+rVV10": "by the tetragonal structure", "r²SCAN": "with the layers changing roles", "PBEsol": "by the tetragonal structure", "HSE06": "with the layers changing roles", "note": "r²SCAN+rVV10 counts the second band with the layers changing roles. The other methods have only the first bands."}, "lowest_free_path_found": {"search": "PET-MAD relaxed 14 paths, towards 3 reversed states. The one that was kept, by its r²SCAN+rVV10 top, began as the route by the tetragonal structure, taken as a moving front. It has 2 high summits in PET-MAD, of which r²SCAN+rVV10 refined 1. No path began from the second, lower band with the layers changing roles, which might have led to a lower one.", "barrier_meV_per_formula_unit": {"r²SCAN+rVV10": 46.0, "r²SCAN": 40.4, "PBEsol": 43.5, "LDA": 45.2}, "r²SCAN+rVV10": {"barrier_eV_per_cell": 1.47, "barrier_over_the_lowest_uniform_one": 0.82, "rows_of_oxygen_at_the_top": {"under a fifth of the way": 0, "on their way": 8, "over four fifths of the way": 0}}, "top": {"r²SCAN+rVV10": {"a_b_c_A": [5.241, 5.039, 5.059], "volume_per_cation_site_A3": 33.4, "by_element": {"Ta": {"coordination": 5.6, "bond_A": 1.992, "bader_charge_e": 3.02}, "Hf": {"coordination": 6.3, "bond_A": 2.118, "bader_charge_e": 2.73}, "Zr": {"coordination": 6.4, "bond_A": 2.136, "bader_charge_e": 2.69}, "Mg": {"coordination": 5.1, "bond_A": 2.085, "bader_charge_e": 1.77}, "O": {"coordination": 3.1, "bond_A": 2.104, "bader_charge_e": -1.35}}, "mean_anion_shifts_from_fluorite_A": {"tetragonal_along_a": 0.331, "polar_along_c": -0.015, "antipolar_along_c": -0.108}}, "gap_eV": {"r²SCAN+rVV10": 4.12, "HSE06": 5.25}}}, "changes": {"from": "Hf0.5Zr0.5O2, stress-free", "the barrier to uniform reversal by the tetragonal structure, in meV per formula unit": {"r²SCAN+rVV10": -6.3, "r²SCAN": -10.0, "PBEsol": -5.3, "LDA": -1.6, "HSE06": -10.0, "methods_agree_on_the_sign": "too close to tell"}, "the barrier to uniform reversal with the layers changing roles, in meV per formula unit": {"r²SCAN+rVV10": -30.5, "r²SCAN": -28.3, "PBEsol": -27.7, "HSE06": -23.9, "methods_agree_on_the_sign": "yes among these, but there is no value in LDA"}, "the barrier to uniform reversal across the cation planes, in meV per formula unit": {"r²SCAN+rVV10": 4.8, "r²SCAN": 3.3, "PBEsol": 2.8, "LDA": 3.8, "HSE06": 1.2, "methods_agree_on_the_sign": "too close to tell"}, "the barrier on the lowest free path found, in meV per formula unit": {"r²SCAN+rVV10": -10.8, "r²SCAN": -21.0, "PBEsol": -12.8, "LDA": -10.7, "methods_agree_on_the_sign": "yes", "note": "The two paths lead to different reversed states, by different routes, which the methods can rank differently."}, "the polarisation that reverses by the tetragonal structure, in μC/cm²": {"r²SCAN+rVV10": -1.6, "r²SCAN": -2.4, "PBEsol": -1.5, "LDA": -0.9, "methods_agree_on_the_sign": "yes"}, "the polarisation that reverses across the cation planes, in μC/cm²": {"r²SCAN+rVV10": 2.2, "r²SCAN": 2.8, "PBEsol": 2.2, "LDA": 2.0, "methods_agree_on_the_sign": "yes"}}, "r²SCAN+rVV10_structure_at_the_top_by_the_tetragonal_structure": {"cell_A": [[10.475, 0.0, 0.0], [0.0, 10.081, 0.0], [0.0, 0.0, 10.108]], "fractional_positions": {"Ta": "0.0050 0.0089 0.0171; 0.4862 0.4862 0.5138; 0.5200 0.7375 0.7791; 0.7525 0.4789 0.2645", "Hf": "0.9960 0.0039 0.5190; 0.0129 0.2511 0.7669; 0.9836 0.4936 0.5111; 0.9966 0.7525 0.2697; 0.2406 0.2621 0.5101; 0.2345 0.7507 0.5082; 0.5081 0.2429 0.7761; 0.4911 0.4928 0.0382; 0.4996 0.7385 0.2842; 0.7582 0.0035 0.7746; 0.7392 0.2354 0.0215; 0.7425 0.2433 0.5154; 0.7358 0.7429 0.0349", "Zr": "0.0087 0.2482 0.2648; 0.9977 0.5060 0.0293; 0.0140 0.7506 0.7729; 0.2590 0.0102 0.2698; 0.2599 0.9980 0.7587; 0.2556 0.2521 0.0234; 0.2605 0.5067 0.7749; 0.2430 0.7378 0.0293; 0.4890 0.0022 0.0262; 0.4931 0.0049 0.5147; 0.7478 0.9979 0.2772; 0.7689 0.5000 0.7798; 0.7445 0.7506 0.5270", "Mg": "0.2555 0.5010 0.2720; 0.4983 0.2463 0.2755", "O": "0.1461 0.1170 0.1369; 0.1017 0.1242 0.3916; 0.1530 0.1336 0.6431; 0.1007 0.1110 0.8914; 0.0899 0.3557 0.1189; 0.1393 0.3783 0.3806; 0.0897 0.3785 0.6317; 0.1694 0.3547 0.8705; 0.1376 0.6250 0.1604; 0.0746 0.6435 0.4203; 0.1686 0.6436 0.6622; 0.1087 0.6154 0.9033; 0.0790 0.8699 0.1228; 0.1467 0.8747 0.3739; 0.0935 0.8815 0.6383; 0.1701 0.8623 0.8802; 0.3981 0.1366 0.1478; 0.3467 0.1284 0.4041; 0.4051 0.1344 0.6468; 0.3562 0.1275 0.8939; 0.3393 0.3969 0.1258; 0.4028 0.3785 0.3887; 0.3371 0.3979 0.6226; 0.4158 0.3853 0.8828; 0.3998 0.6412 0.1415; 0.3441 0.6286 0.3996; 0.4277 0.6245 0.6535; 0.3604 0.6400 0.8918; 0.3289 0.8989 0.1085; 0.4042 0.8905 0.3612; 0.3354 0.8936 0.6044; 0.4290 0.8870 0.8528; 0.6510 0.0994 0.1337; 0.6065 0.1290 0.3937; 0.6531 0.1224 0.6466; 0.6070 0.1143 0.8931; 0.6047 0.3664 0.1492; 0.6519 0.3930 0.4007; 0.5822 0.3757 0.6352; 0.6643 0.3616 0.8861; 0.6474 0.6125 0.1733; 0.5799 0.6320 0.4342; 0.6706 0.6420 0.6805; 0.5999 0.6203 0.9151; 0.5810 0.8510 0.1273; 0.6473 0.8669 0.3863; 0.5851 0.8639 0.6357; 0.6719 0.8541 0.8785; 0.9019 0.1133 0.1380; 0.8534 0.1258 0.3917; 0.9008 0.1314 0.6413; 0.8578 0.1356 0.8933; 0.8430 0.3697 0.1326; 0.8921 0.3743 0.3723; 0.8357 0.3832 0.6260; 0.9212 0.3922 0.8755; 0.8906 0.6073 0.1697; 0.8216 0.6060 0.4057; 0.9146 0.6209 0.6562; 0.8563 0.6339 0.9146; 0.8381 0.8601 0.1562; 0.8964 0.8714 0.4028; 0.8467 0.8781 0.6494; 0.9188 0.8931 0.8973"}}, "notes_on_the_results": {"doubts": ["In LDA the band with the layers changing roles settled on another way than in r²SCAN+rVV10, so its top (55.9 meV per formula unit) isn't counted as this route's barrier."]}, "run_times": ["tighter r²SCAN+rVV10 relaxations of the phases in our DFT code, 15 runs (96 atoms): 59 to 115 s each on 8 vCPUs (AMD EPYC 9755, Intel Xeon 6975P-C).", "one route's r²SCAN+rVV10 relaxations and elastic bands in our DFT code, with starts and steps from PET-MAD, 5 runs (96 atoms): 682 to 1,192 s each on 8 vCPUs (AMD EPYC 9755).", "a search for paths with PET-MAD, and its r²SCAN+rVV10 saddles in our DFT code, 2 runs (96 atoms): 1,220 to 1,443 s each on 16 vCPUs (Intel Xeon 6975P-C, Intel Xeon Platinum 8488C).", "r²SCAN+rVV10 single points in our DFT code, with a search for lower electronic states and Bader charges (96 atoms): 1,924 s on 8 vCPUs (AMD EPYC 9755).", "the phases, bands and saddle relaxed again in r²SCAN, in our DFT code, with steps from PET-MAD (96 atoms): 2,495 s on 8 vCPUs (AMD EPYC 9755).", "tighter r²SCAN relaxations of the phases in our DFT code (96 atoms): 372 s on 8 vCPUs (AMD EPYC 9755).", "r²SCAN single points in our DFT code, with a search for lower electronic states (96 atoms): 971 s on 8 vCPUs (AMD EPYC 9755).", "the phases, bands and saddle relaxed again in PBEsol, in our DFT code, with steps from PET-MAD (96 atoms): 1,278 s on 8 vCPUs (AMD EPYC 9755).", "tighter PBEsol relaxations of the phases in our DFT code (96 atoms): 243 s on 8 vCPUs (AMD EPYC 9755).", "PBEsol single points in our DFT code, with a search for lower electronic states (96 atoms): 226 s on 8 vCPUs (AMD EPYC 9755).", "the phases, bands and saddle relaxed again in LDA, in our DFT code, with steps from PET-MAD (96 atoms): 2,729 s on 8 vCPUs (AMD EPYC 9755).", "tighter LDA relaxations of the phases in our DFT code (96 atoms): 153 s on 8 vCPUs (AMD EPYC 9755).", "LDA single points in our DFT code, with a search for lower electronic states (96 atoms): 171 s on 8 vCPUs (AMD EPYC 9755).", "HSE06 single points in our DFT code, with a search for lower electronic states, 2 runs (96 atoms): 78 s each on one H100.", "r²SCAN+rVV10 single points in our DFT code, with a search for lower electronic states and Berry phases (96 atoms): 2,369 s on 8 vCPUs (AMD EPYC 9755).", "r²SCAN single points in our DFT code, with a search for lower electronic states and Berry phases (96 atoms): 2,413 s on 8 vCPUs (AMD EPYC 9755).", "PBEsol single points in our DFT code, with a search for lower electronic states and Berry phases (96 atoms): 675 s on 8 vCPUs (AMD EPYC 9755).", "LDA single points in our DFT code, with a search for lower electronic states and Berry phases (96 atoms): 551 s on 8 vCPUs (AMD EPYC 9755).", "r²SCAN+rVV10 single points in our DFT code, with a search for lower electronic states, 3 runs (96 atoms): 185 to 359 s each on 8 vCPUs (AMD EPYC 9755)."]}